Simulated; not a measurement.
{"formula": "NbVW2", "space_group": "F-43m", "property": "optical response and colour of a metal", "method": {"name": "r²SCAN", "program": "dft", "known_error": "In our tests on 21 metals, its reflectance near 633 nm missed the measured one by 4 percentage points in the median, but by 19 to 28 in copper, TiN and AuAl₂, and in an earlier test by 38 in VN."}, "notes": ["The spectrum is that of independent particles, without local fields or spin–orbit coupling. The free electrons' damping isn't calculated, but taken as 0.1 eV. The transitions between bands are smeared by 0.1 eV, and their lifetimes, which would smooth peaks and dips, are left out.", "A reflectance is a flat surface's at normal incidence, and the colour is that of its mirror reflection in daylight. They and ε are means over polarisations. The film is free-standing and has that mean ε, and the sunlight is AM1.5G. The sphere is far smaller than the wavelength, and a value for a range is a mean over photon energy.", "The lowest plasmon is taken as the first energy at which ε₁ rises through zero with an ε₂ under 2, or under 5 if that zero is sharp. The strongest peak of energy loss can lie far higher. Over 8 eV ε₁ often grazes zero, so the plasmon can be many eV wide, and another zero could have counted. Its energy hasn't been tested against measurement."], "values": {"unscreened_plasma_energy_of_free_electrons_eV": 7.45, "lowest_plasmon_eV": 15.4, "interband_onset_eV": null, "reflectance_percent": {"450 nm": 56, "550 nm": 56, "633 nm": 55, "650 nm": 55}, "permittivity_at_633_nm": {"ε1": 1.8, "ε2": 24}, "interband_ε2": {"0.5 eV": 53, "0.75 eV": 29, "1 eV": 22, "1.25 eV": 25, "1.5 eV": 27, "2 eV": 24, "3 eV": 20, "5 eV": 21}, "colour_CIELAB": {"L*": 79, "a*": 0, "b*": 0, "C*": 0}, "sunlight_absorbed_by_an_opaque_piece_percent": 35, "daylight_through_a_10_nm_film_percent": 18, "absorption_of_a_small_sphere_in_water_um2_per_um3": {"400 to 700 nm": 11, "700 to 1350 nm": 4.8}, "mean_interband_ε2_from_800_to_2500_nm": 28}, "structure": {"cell": {"a": 6.308}, "sites": [["Nb", "4a", 0, 0, 0], ["V", "4c", 0.25, 0.25, 0.25], ["W", "4b", 0.5, 0.5, 0.5], ["W", "4d", 0.75, 0.75, 0.75]], "relaxed_in": "r²SCAN", "starting_structure": "a calculated one from the Open Quantum Materials Database"}, "ground_state": {"method": "r²SCAN", "program": "dft", "energy_above_hull_meV_per_atom": 30, "magnetic_order": "none"}, "notes_on_the_results": {"notes": ["The mean ε₁ first rises through zero at 1.84 eV, but with an ε₂ of 22 that is too damped to count as a plasmon. The lowest zero that is sharp, or has little loss, is the plasmon at 15.40 eV.", "Up to 8 eV, the mean ε₂ of the transitions between bands has a local peak of 22 at 4.8 eV. It is already over 1 at 0.3 eV, the lowest energy that is looked at, so no onset is given. A clear window, in which it stays under 1 just above the plasmon, is looked for only where the plasmon lies under 5 eV.", "The absorption of a small sphere of it in water has no strong, clear peak between 0.5 and 5 eV, but rises to 25 μm² per μm³ by 5 eV. The sphere's plasmon needs ε₁ near −3.5 and a small ε₂."]}, "run_times": {"this_property": ["r²SCAN single point with independent-particle optics (4 atoms, 1,024 k-points, 68 bands, k·p interpolation between the k-points): 18 s on 4 vCPUs (AMD EPYC)."]}}